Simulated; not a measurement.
{"formula": "Ba3U2SnS9", "space_group": "P-3m1", "property": "magnetic ground state among collinear orders", "method": {"name": "r²SCAN+rVV10", "program": "dft", "known_error": "On compounds of Ce, Yb and the actinides in our tests, it told rightly whether a magnet has a net moment or is an antiferromagnet in 29 of 41, and gave moments to 30 of 43 that have no magnetic order. Its competing phases and elements may have used any of our builds. Put on one zero, their energies agreed within 0.13 meV per atom in nine of ten, but about one magnetic run in fifty ended in another state."}, "notes": ["The moments are spins alone, and a site's is that within a sphere whose radius is about 0.4 of its atom's shortest bond.", "The values with spin–orbit coupling rest on a further run, with no atom moved and the spins started along c. All the others leave it out. A small change in an actinide's spin doesn't show that the coupling matters little.", "A partly filled 5f shell has several states in r²SCAN, and a calculation can end in one that is up to 0.1 eV per atom above the lowest, with another gap and another ranking of the magnetic orders.", "The moments on uranium are the spins alone, without the orbital moment, which opposes the spin and is usually as large or larger. The real moments on uranium, and their order, may be quite different, or they may vanish.", "The fillings of the 5f orbitals in these states weren't compared, so some of the difference between them may not be a coupling of the spins.", "r²SCAN puts the filled 5f levels of uranium too high and the empty ones too low, so the real gap may be much wider than r²SCAN's.", "With spin–orbit coupling a gap in r²SCAN+rVV10 is usually too narrow, so it needn't be nearer the real one than the gap without."], "caution": "Some of these results are doubtful; see the notes after them.", "values": {"magnetic_order": "antiferromagnetic", "kind_of_order_is_decided_in_this_method": true, "net_moment_μB_per_formula_unit": 0.0, "site_moments_μB": {"U": [1.5, -1.5]}, "with_spin_orbit": {"sizes_of_spin_moments_μB": {"U": 1.36}}, "without_it_on_the_same_k_points": {"sizes_of_spin_moments_μB": {"U": 1.5}}, "list_of_orders": [{"order": "parallel spins", "energy_meV_per_magnetic_atom": 0}, {"order": "spins opposed in none of the U–U pairs at 5.25 Å and all at 7.16 Å", "energy_meV_per_magnetic_atom": 0.2}, {"order": "the ground state's order (spins opposed in all of the U–U pairs at 5.25 Å and all at 7.16 Å)", "energy_meV_per_magnetic_atom": 6.6}, {"order": "spins opposed in 1/6 of the U–U pairs at 5.25 Å and 1/3 at 7.16 Å", "energy_meV_per_magnetic_atom": 10.4}]}, "structure": {"cell": {"a": 7.304, "c": 8.958}, "sites": [["Ba", "1a", 0, 0, 0], ["Ba", "2d", "1/3", "2/3", 0.3416], ["U", "2d", "1/3", "2/3", 0.8272], ["Sn", "1b", 0, 0, 0.5], ["S", "3e", 0.5, 0, 0], ["S", "6i", 0.1664, 0.8336, 0.6663]], "relaxed_in": "r²SCAN+rVV10", "starting_structure": "a calculated one from the Alexandria database"}, "ground_state": {"method": "r²SCAN+rVV10", "program": "dft", "energy_above_hull_meV_per_atom": 91}, "notes_on_the_results": {"notes": ["By their coarse meshes of k-points, the list's energies can be several meV off.", "Spins are opposed in all of the U–U pairs at 5.23 Å and in all at 7.22 Å. The spins form alternating (001) layers, 3.1 to 5.9 Å apart. The pairs that S bridges at over 140° are U–S–U at 5.23 Å (180°), all opposed.", "This is the lowest state found from ten collinear starts. The list's distances and energies, per U, are from rougher runs with fewer k-points, on the structure relaxed from parallel spins. With the two compared states relaxed and with the full k-points, this state lies 25 meV per U below parallel spins. The list leaves out further states, from +14.0 up. In the list, the states at 0 and +10.4 are metals.", "This order ends lower than in the list, after a relaxation that shifts atoms by up to 0.13 Å."]}}